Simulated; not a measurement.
{"formula": "RuSb2", "space_group": "Pnnm", "property": "sound speeds, the Debye temperature, and rough estimates of the thermal conductivity", "method": {"name": "Christoffel's equation for sound, starting from the crystal as relaxed in PBE", "program": "dft", "run_in": "PBE", "by_quantity": ["Debye temperature, longitudinal speed of sound, transverse speed of sound: PBE, from the elastic constants"], "in_general": "The elastic constants, from strained cells in the ground state's own method, give the speeds and the Debye temperature. Cahill's model gives the conductivity of a glass, and Slack's formula a rough one for the crystal, with no scattering calculated and the anharmonicity guessed from Poisson's ratio. In our test on 51 measured crystals, with r²SCAN's elastic constants, Slack's was typically off by a factor of 2.6, either way. The ground state's own program gives the stresses. Our own scripts fit the elastic constants to them, and apply the published formulas."}, "values": {"longitudinal_sound_speed_of_a_polycrystal_in_km/s": 5.01, "shear_sound_speed_of_a_polycrystal_in_km/s": 2.98, "Debye_mean_of_the_sound_speeds_in_km/s": 3.26, "highest_sound_speed_in_any_direction_in_km/s": 5.68, "lowest_sound_speed_in_any_direction_in_km/s": 2.25, "acoustic_impedance_of_a_polycrystal_in_MRayl": 43.8, "Debye_temperature_from_the_elastic_constants_in_K": 347, "least_lattice_thermal_conductivity_at_300_K_by_Cahill's_model_in_W/(m_K)": 0.72, "lattice_thermal_conductivity_at_300_K_by_Slack's_formula_in_W/(m_K)": 22.7}, "structure": {"cell": {"a": 6.023, "b": 6.748, "c": 3.226}, "sites": [["Ru", "2a", 0, 0, 0], ["Sb", "4g", 0.1823, 0.3577, 0]], "relaxed_in": "PBE", "starting_structure": "a measured one from the Crystallography Open Database"}, "notes_on_the_results": {"notes": ["Sound, from the elastic constants by the DFT code's PBE: in a polycrystal 5.01 km/s lengthwise and 2.98 in shear, from a bulk modulus of 116 GPa, a shear modulus of 77.6 GPa and a density of 8.73 g/cm³. Its acoustic impedance is 43.8 MRayl.", "The three waves' speeds in km/s are 5.08, 3.57 and 3.18 along a; 5.57, 3.57 and 2.25 along b; 4.68, 3.18 and 2.25 along c. Over all directions they range from 2.25 to 5.68.", "Debye temperature: 347 K, from a mean speed of 3.26 km/s, which is over the single crystal's directions and weights the slowest waves most.", "Cahill's model gives 0.72 W/(m K) at 300 K for the conductivity that its lattice would have as a glass, which is roughly the least that it could have.", "Slack's formula gives 23 W/(m K) at 300 K, for 6 atoms in the primitive cell and a Grüneisen parameter of 1.39, which is only guessed from Poisson's ratio, 0.23. No scattering of phonons was calculated."]}, "run_times": {"this_calculation": ["PBE relaxation in a fixed cell for the elastic constants, 6 runs (6 atoms, 2,310 k-points): from 51 s to 97 s (both of those: 4 steps) on 16 vCPUs, summing to 8.0 min."]}}